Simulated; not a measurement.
{"formula": "YCuO2", "space_group": "R-3m", "property": "doping limits", "method": {"name": "r²SCAN supercells of the charged native defects, at one k-point, corrected for their size, and set against HSE06's band edges", "program": "VASP 6.6.1, with our DFT code for the band edges and the permittivity, and pydefect 0.10.1 for the correction", "known_error": "Where two crystals' limits differed by 0.75 eV or more, the one with the lower value had reached the higher measured carrier density in 26 of 26 p-type pairs, mostly against three oxides, and 36 of 47 n-type ones, and in wide gaps the limits can be too hopeful by 0.7 eV or more."}, "notes": ["The limits are from vacancies of Y, Cu and O; interstitial Y, Cu and O; the antisites O on Y, O on Cu, Y on O, Y on Cu, Cu on O and Cu on Y. Net charges are in brackets, with any spin. With its electrons paired, each is taken at its usual charges, or, if it has none, at growing charges of both signs, up to one that is too great for it, and beyond 4 only as far as its ions' full charges lead. Unpaired electrons are tried where one of those states has a level for them. A listed state needn't be the defect's stable one anywhere in the gap, and at a high charge may include carriers that the host traps beside it. The supercell has 64 atoms, and its images lie 9.9 Å apart. There, at one mean-value k-point, away from Γ, VASP relaxed 63 defect structures with PBEsol, and then, with r²SCAN, each defect's best at each charge that it held. A relaxation stops, often at its first step in the second functional, once it is predicted to gain under 4 meV more in the first or 8 meV in the second, and that gain is counted. One that runs out of steps may have up to 50 meV left. The size correction (after Kumagai and Oba) uses a static permittivity of 7.7 to 11.7 by axis.", "A limit is the Fermi level at which the first of these native defects costs nothing, and says nothing of whether a dopant dissolves or is shallow.", "The remaining notes are on the crystal's structure and ground state.", "r²SCAN binds monovalent Cu in oxides too weakly against divalent Cu and the metal, by about 0.1 eV for each Cu atom in our test against measurement. So it makes Cu₂O unstable against CuO and Cu, though the real one is stable.", "r²SCAN puts Cu's and Ag's filled d levels too high, so such a compound's gap is typically 0.8 to 1.5 eV too narrow, and can close."], "caution": "Some of these results are doubtful; see the notes after them.", "structure": {"cell": {"a": 3.533, "c": 17}, "sites": [["Y", "3a", 0, 0, 0], ["Cu", "3b", 0, 0, 0.5], ["O", "6c", 0, 0, 0.3936]], "relaxed_in": "r²SCAN", "starting_structure": "a calculated one from the Materials Project"}, "values": {"host_band_gap_eV": 3.92, "p_type_limit_above_valence_band_eV": 0.0, "n_type_limit_below_conduction_band_eV": null, "growth_for_these_limits": "the only one that competing phases leave", "are_only_lower_bounds": true}, "ground_state": {"method": "r²SCAN", "program": "our DFT code", "energy_above_hull_meV_per_atom": 21, "magnetic_order": "none"}, "notes_on_the_results": {"notes": ["Aligned by the mean electrostatic potential, HSE06's valence-band top lies 0.73 eV below r²SCAN's, and its conduction-band bottom 0.23 eV above r²SCAN's, whose gap is 2.95 eV with the supercell's settings. HSE06 can make a gap this wide too narrow, and both limits too hopeful. In our tests the limits were up to 0.7 eV too hopeful in main-group oxides and nitrides, and the gaps fell shortest in salts, while those of titanates and a tantalate were about right. The chemical potentials are bounded by the crystal's competing phases, calculated in our DFT code with r²SCAN at 0 K, and by O₂ at 1000 K and 1 bar, with free energies from CODATA and the NIST-JANAF tables. Any lower form of its own formula is ignored. These energies put the crystal 21 meV per atom above its competing phases of other formulas, which is within the functional's error, so it is taken as level with them, which narrows the chemical potentials' range or fixes them.", "p-type limit: 0.00 eV, counted from the valence-band top into the gap, and so inside the band. Only with the Fermi level there would interstitial Cu (+) cost nothing. In a gap this wide, the error in that edge leaves it open whether p-type doping is hindered. This is with chemical potentials, counted from the elements at 0 K, of −7.37 eV for Y, 0.00 eV for Cu and −1.54 eV for O, in equilibrium with elemental Cu, solid CuO from the Materials Project and solid Y₂O₃ from the Materials Project.", "In that growth, with the Fermi level at the valence-band top, the formation energies, in the order in which the donors would pin it, are 0.00 eV for interstitial Cu (+), 0.65 eV for interstitial Y (3+), 0.77 eV for Y on Cu (2+), 1.76 eV for Cu on O (3+), 1.57 eV for the O vacancy (2+), 4.13 eV for Y on O (5+), 4.04 eV for Y on O (4+, spin 1/2), 2.27 eV for Cu on O (2+, spin 1/2), 2.62 eV for interstitial Y (2+, spin 1/2), 4.38 eV for Y on O (3+), 2.58 eV for the O vacancy (+, spin 1/2), 2.88 eV for Y on Cu (+, spin 1/2), 6.24 eV for Y on O (2+, spin 1/2), 3.15 eV for Cu on O (+) and 8.36 eV for Y on O (+). Where a defect costs more at a greater charge, by these energies it never takes that charge with the Fermi level in the gap. Interstitial Cu (+) has 3 O at 2.16 to 2.20 Å and 3 Cu at 2.38 Å.", "n-type limit: not settled, since the whole cell rearranged around O on Y (5−), which might pin first. The structures that did settle put it at 1.49 eV or more, counted from the conduction-band bottom into the gap. With the Fermi level at that value, Cu on Y (2−) costs nothing. This is in the same growth.", "In that growth, with the Fermi level at the conduction-band bottom, the formation energies, in the order in which the acceptors would pin it, are −2.98 eV for Cu on Y (2−), −4.31 eV for the Y vacancy (3−), −1.43 eV for the Cu vacancy (−), −2.52 eV for O on Cu (2−, spin 1/2), −2.48 eV for interstitial O (2−), −1.23 eV for interstitial O (−, spin 1/2), −4.88 eV for O on Y (4−, spin 1/2), −3.45 eV for O on Cu (3−), −1.07 eV for Cu on Y (−, spin 1/2), −1.90 eV for O on Y (3−), −1.12 eV for the Y vacancy (2−, spin 1/2), 0.53 eV for O on Y (2−, spin 1/2), 0.61 eV for O on Cu (−), 3.26 eV for Cu on O (4−, spin 1/2), 3.15 eV for Cu on O (3−), 6.90 eV for Y on O (4−, spin 1/2), 3.99 eV for Cu on O (2−, spin 1/2), 7.42 eV for Y on O (3−), 3.04 eV for O on Y (−), 8.32 eV for Y on O (2−, spin 1/2), 4.49 eV for Cu on O (−) and 9.09 eV for Y on O (−). Where a defect costs more at a greater charge, by these energies it never takes that charge with the Fermi level in the gap. Cu on Y (2−) has 2 O at 1.88 Å, where Y had 6 O at 2.28 Å (of which 4 O are now 2.86 to 3.62 Å away), and lies 1.3 Å off the site.", "Interstitial Y (4+), O on Y (+) and O on Cu (+) are left out, since each doesn't hold that charge here, and takes electrons from the valence band or from distant atoms. Whether a defect holds a charge was tested only in PBEsol or r²SCAN, so a state that is left out might be held with the Fermi level between r²SCAN's band edge and HSE06's. The p-type limit lies beyond r²SCAN's own band edge, so such a state could pin the Fermi level sooner. A hole or an electron in a wide orbital that is made of a band's own states is taken to move with that band's edge from r²SCAN to HSE06. The formation energies above include that change, which is 0.73 eV for the Y vacancy (2−, spin 1/2).", "A self-trapped hole in the perfect crystal, which isn't counted here, costs nothing with the Fermi level 0.17 eV above the valence-band top, so by this method it pins the Fermi level there first.", "Another form of this crystal is 1 meV per atom lower, so this one may be unstable to a distortion that this supercell can't hold."]}, "run_times": {"this_property": ["Our DFT code, r²SCAN single point (4 atoms, 196 k-points): 4 s on 4 vCPUs (AMD EPYC).", "Our DFT code, HSE06 single point with band energies, 2 runs (4 atoms, 196 k-points): 15 s (bands at 1 k-point) and 17 s (bands at 3 k-points) on 16 vCPUs (AMD EPYC).", "Our DFT code, r²SCAN single point with band energies (4 atoms, 320 k-points, bands at 4 k-points): 4 s on 4 vCPUs (AMD EPYC).", "Our DFT code, r²SCAN DFPT Γ-point phonons, permittivity and Born charges with their ground state (4 atoms, 256 k-points, further k-points of its own for the field's response): 19 s on 4 vCPUs (AMD EPYC).", "pydefect, finite-size charge corrections, 102 runs: 1 to 4 s each on 4 vCPUs, summing to 4.8 min.", "Its runs, timed or not, include those on the perfect crystal, and any on an element, but not those behind its hull of competing phases."]}}